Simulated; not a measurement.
{"formula": "AlVTe2O8", "space_group": "P2_1/c", "property": "an insulator's quasiparticle gap, as photoemission measures it", "method": {"name": "G₀W₀, starting from the crystal as relaxed in r²SCAN+rVV10", "program": "dft", "settings": {"start": "PBE"}, "as_run": ["G₀W₀ from PBE, by the DFT code, on the structure that r²SCAN+rVV10 relaxed in the DFT code, with the screening's full dependence on frequency and without spin–orbit coupling or phonons."], "by_quantity": ["band gap, least direct gap: G₀W₀ from PBE"], "in_general": "One step of many-body perturbation theory corrects a starting functional's band edges for screened exchange and correlation. Excitons, phonons and spin–orbit coupling, which usually lower absorption edges, are left out. Started from r²SCAN it averaged 0.1 eV above 24 simple solids' measured gaps, and started from HSE06 0.3, scattering by 0.2. Those tests extrapolated the basis, where this calculation takes the DFT code's correction for it, and their errors needn't hold where compact d or f levels form a band edge. The DFT code calculates the quasiparticle levels. Our own scripts extrapolate them in k-points, apply the DFT code's correction for the incomplete basis, interpolate the corrections onto the crystal's denser bands, and for heavy atoms may estimate spin–orbit coupling from its effect in r²SCAN.", "caveats": ["One step of GW depends on its start. From PBE it usually leaves gaps too narrow, most with shallow filled d levels, or where it more than doubles PBE's gap."]}, "notes": ["G₀W₀ from PBE, by the DFT code, on the structure that r²SCAN+rVV10 relaxed in the DFT code, with the screening's full dependence on frequency and without spin–orbit coupling or phonons."], "caution": "Some of these results are doubtful; see the notes after them.", "values": {"band_gap_by_G₀W₀_from_PBE_in_eV": 4.45, "least_direct_gap_by_G₀W₀_from_PBE_in_eV": 4.47, "excess_of_the_least_direct_gap_over_the_band_gap_by_G₀W₀_from_PBE_in_eV": 0.02}, "structure": {"cell": {"a": 7.846, "b": 4.8, "c": 17.574, "beta": 113.23}, "sites": [["Al", "4e", 0.011, 0.2498, 0.1758], ["V", "4e", 0.2766, 0.2272, 0.4288], ["Te", "4e", 0.205, 0.6723, 0.0675], ["Te", "4e", 0.3339, 0.7373, 0.7796], ["O", "4e", 0.0332, 0.0798, 0.5796], ["O", "4e", 0.0989, 0.0449, 0.9008], ["O", "4e", 0.0991, 0.5689, 0.2501], ["O", "4e", 0.2226, 0.5675, 0.8624], ["O", "4e", 0.2342, 0.0769, 0.2148], ["O", "4e", 0.3335, 0.1094, 0.5336], ["O", "4e", 0.3738, 0.6116, 0.1795], ["O", "4e", 0.4522, 0.1234, 0.9196]], "relaxed_in": "r²SCAN+rVV10", "starting_structure": "a measured one from the Crystallography Open Database"}, "notes_on_the_results": {"notes": ["Band gap by G₀W₀: 4.45 eV, indirect, from a point near k = (0.34, 0, −0.44) to the zone-boundary point k = (0.5, 0, −0.5). At their nearest, the two edges' k-points lie 0.13 Å⁻¹ apart. The least direct gap is 4.47 eV, at the zone-boundary point k = (0.5, 0, −0.5). Other k-points, in another valley or along a flat band, lie so near an edge in energy that whether the gap is direct is too close to tell. Taken at face value, the valence band is about as high at a point near k = (0, 0.29, 0) as at a point near k = (0.34, 0, −0.44). In r²SCAN+rVV10 the valence-band top is at a point near k = (0, 0.29, 0), where G₀W₀'s band is too near its own top to tell which is higher. Here k is in the reciprocal axes of the conventional cell.", "In PBE, G₀W₀'s two edge states lie 2.67 eV apart. The quasiparticles' weights Z are 0.75 at the top and 0.74 at the bottom.", "Convergence: 12 k-points, with the screening and the empty bands cut off at 100 eV, give an unconverged 4.64 eV between the final edge states. Extrapolating the mesh, from 6 and 12 points, changes that by −0.02 eV. The DFT code's own correction for the incomplete basis, taken from two further runs on that finer mesh, one without it and one with it and with the program's own choice of bands and screening cutoff, changes those states' separation by −0.17 eV. An edge lies between the mesh's points, where the correction is interpolated. The numerical error is about ±0.25 eV, mostly from the basis. That error's share from the basis isn't measured for this crystal, but is taken as 40% of the correction, and at least 0.25 eV.", "The compact d levels of V converge very slowly with the basis in GW, so where they form a band edge, the gap rests on the DFT code's correction for that basis, and may be off by a few tenths of an eV. But its accuracy isn't established for V, where the error may be larger. Spin–orbit coupling changes r²SCAN's gap by under 0.02 eV."], "on_the_method": {"caveats": ["The compact d levels of V converge very slowly with the basis in GW, so where they form a band edge, the gap rests on the DFT code's correction for that basis, and may be off by a few tenths of an eV. But its accuracy isn't established for V, where the error may be larger.", "An edge lies between the mesh's points, where the correction is interpolated. The numerical error is about ±0.25 eV, mostly from the basis. That error's share from the basis isn't measured for this crystal, but is taken as 40% of the correction, and at least 0.25 eV."], "uncertainty_of_the_calculation": {"band gap": "0.25 eV"}}}, "run_times": {"this_calculation": ["G₀W₀@PBE quasiparticle energies with their ground state (48 atoms, 6 k-points, 1,573 bands, 100 eV screening cutoff): 23 min on 16 vCPUs (AMD EPYC).", "G₀W₀@PBE quasiparticle energies with their ground state (48 atoms, 12 k-points, 1,573 bands, 100 eV screening cutoff): 26 min on 60 vCPUs (AMD EPYC).", "G₀W₀@PBE quasiparticle energies without the basis correction, with their ground state (48 atoms, 12 k-points, 1,573 bands, 100 eV screening cutoff): 4.0 min on 16 vCPUs (Intel Xeon).", "G₀W₀@PBE quasiparticle energies with the basis correction, with their ground state (48 atoms, 12 k-points, 1,010 bands, 101 eV screening cutoff): 4.0 min on 16 vCPUs (Intel Xeon).", "r²SCAN+rVV10 single point with band energies (48 atoms, 18 k-points, bands at 6 k-points): 8 s on 16 vCPUs (AMD EPYC).", "r²SCAN single point, 2 runs (48 atoms): 13 s (18 k-points) and 27 s (70 k-points) on 16 vCPUs (AMD EPYC).", "r²SCAN single point with band energies, 4 runs (48 atoms, 18 k-points): from 24 s (bands at 33 k-points) to 38 s (bands at 53 k-points) on 16 vCPUs, summing to 1.9 min.", "r²SCAN+SOC single point with band energies (48 atoms, 18 k-points, with a search for the band edges over many further k-points): 52 s on 16 vCPUs (AMD EPYC).", "Together these used 35 vCPU-hours."]}}